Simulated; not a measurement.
{"formula": "YRhPt2Ge2", "space_group": "P-3m1", "property": "plasma frequency and Fermi velocity", "method": {"name": "r²SCAN", "program": "The DFT code and BoltzTraP2 26.3.1", "known_error": "In our tests on 28 metals, its plasma frequencies missed the measured ones by 13% in the median and were mostly too high, most of all in the magnets Fe and FeSn, at 1.7 and 2.6 times the measured."}, "notes": ["BoltzTraP2 interpolated the bands from 656 irreducible k-points. The sums over the Fermi surface are at 300 K, without spin–orbit coupling. The plasma frequency is Drude's, unscreened. All electrons are taken to have one mean free path λ, which isn't calculated. Correlations that make electrons heavier are left out."], "structure": {"cell": {"a": 4.26, "c": 6.607}, "sites": [["Y", "1a", 0, 0, 0], ["Rh", "1b", 0, 0, 0.5], ["Pt", "2d", "1/3", "2/3", 0.2866], ["Ge", "2d", "1/3", "2/3", 0.6888]], "relaxed_in": "r²SCAN", "starting_structure": "a calculated one from the Alexandria database"}, "values": {"plasma_frequency_eV": 5.23, "rms_fermi_velocity_1e5_m_per_s": 6.73, "resistivity_times_mean_free_path_1e-16_ohm_m2": 13.2, "lowest_plasma_frequency_eV": 2.96, "highest_plasma_frequency_eV": 6.06, "resistivity_times_mean_free_path_along_best_axis_1e-16_ohm_m2": 10.3, "resistivity_times_mean_free_path_along_worst_axis_1e-16_ohm_m2": 30.4}, "ground_state": {"method": "r²SCAN", "program": "dft", "energy_above_hull_meV_per_atom": 57, "magnetic_order": "none"}, "notes_on_the_results": {"notes": ["The plasma frequency is 6.06 eV in the ab plane and 2.96 along c, with a root mean square of 5.23. On their own k-mesh, these sums have 0.40 states per eV and atom at the Fermi level.", "The resistivity times λ is 10.3 × 10⁻¹⁶ Ω m² in the ab plane and 30.4 along c, with a harmonic mean of 13.2."]}, "run_times": {"this_property": ["r²SCAN single point with band energies, 4 runs (6 atoms, 450 k-points): from 14 s (bands at 94 k-points) to 29 s (bands at 320 k-points) on 4 vCPUs (AMD EPYC), summing to 82 s.", "r²SCAN single point with band energies (6 atoms, 450 k-points, bands at 656 k-points): 10 s on 16 vCPUs (AMD EPYC).", "BoltzTraP2, band interpolation and Boltzmann transport, 3 runs (6 atoms, 4 bands): from 9 s (94 irreducible k-points) to 17 s (656 irreducible k-points) on 4 vCPUs (AMD EPYC), summing to 37 s.", "Together these used 11 vCPU-minutes."]}}